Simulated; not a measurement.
{"formula": "HfTiI6", "space_group": "C2/m", "property": "magnetic ordering temperature, exchange couplings and magnons", "method": {"name": "r²SCAN+U+rVV10 (U = 1.4 eV on Ti) fit to collinear orders' energies, with a classical Monte Carlo", "program": "The DFT code and UppASD 6.0.2", "known_error": "On oxides and fluorides with a U it was mostly too low, and came within a quarter of the measured ordering temperature for 7 of 9 in our first test but only 1 of 11 in a second, where it gave 0.1 to 2 times the measured one, and it was far too high for a ferromagnetic iodide."}, "notes": ["These values belong to the calculated collinear order, which may well not be the real one, and another order would have others.", "The couplings are from the energies of collinear orders, with the relaxed crystal held. 10 runs were made, in cells of up to 32 atoms. The k-meshes have 8 to 16 points.", "The model leaves out anisotropy, which can hold a collinear order against a small gain.", "The Curie–Weiss temperature is much rougher than an ordering temperature, and can have the wrong sign where couplings compete.", "A coupling's neighbours are the number of such pairs that an atom of its first site has, on average.", "With the same couplings, quantum spins S would have mean-field and Curie–Weiss temperatures (S + 1)/S times as large as these classical ones.", "With a U the couplings and magnons may still be too strong. Classical spins order too low, which can hide that in the temperature.", "The values leave out spin–orbit coupling.", "The remaining notes are on the crystal's structure and ground state.", "In our tests on five chlorides and bromides, the gap in r²SCAN with a U was up to 1.5 eV too narrow.", "r²SCAN+U+rVV10 can choose the wrong magnetic order, or give one to a crystal that really has none.", "With a U, an order of the d orbitals can distort a crystal far more than it really does."], "caution": "Some of these results are doubtful; see the notes after them.", "values": {"neel_temperature_K": null, "mean_field_temperature_K": null, "curie_weiss_temperature_K": -169, "model_keeps_the_order": false, "magnon_bandwidth_meV": null, "mean_spins_with_what_they_induce_μB": {"Ti": 2.0}, "chief_couplings": [{"pair": "Ti–Ti", "distance_Å": 6.77, "neighbours": 2, "spins": "opposed", "J_meV": -21.5}, {"pair": "Ti–Ti", "distance_Å": 7.21, "neighbours": 2, "spins": "parallel", "J_meV": -0.37}]}, "structure": {"cell": {"a": 7.21, "b": 12.49, "c": 6.774, "beta": 90.23}, "sites": [["Hf", "2a", 0, 0, 0], ["Ti", "2c", 0, 0, 0.5], ["I", "4i", 0.3216, 0, 0.2439], ["I", "8j", 0.1589, 0.161, 0.7541]], "relaxed_in": "r²SCAN+U+rVV10 (U = 1.4 eV on Ti)", "starting_structure": "a calculated one from the Open Quantum Materials Database"}, "ground_state": {"method": "r²SCAN+U+rVV10", "program": "dft", "energy_above_hull_meV_per_atom": 0, "magnetic_order": "antiferromagnetic"}, "notes_on_the_results": {"notes": ["They are fitted to E = −Σ J e·e over pairs of unit vectors, so a positive J favours parallel spins. There are 3 couplings, out to 7.2 Å, which take in those of longer bonds. Of the couplings, 1 is too small to tell from none, and taken as none. The fit misses the energies by 0.36 meV per spin, where those energies span 44 meV per spin.", "All of one atom's couplings add up to: Ti +42.2 meV. In such a sum each counts as positive where it favours this order. In the model, parallel spins lie 43 meV per spin above this order, with the structure held.", "Cooled in UppASD, the model ends in a spiral or canted state, 0.74 meV per spin below this order. That gain is 3.4% of the cooled state's energy. In that state the Ti–Ti pairs at 7.21 Å that are parallel in this order have a mean cosine of −1.00.", "In a classical Monte Carlo (UppASD) the cooled state orders at 21 K, against 169 K in mean field. Since that state isn't the collinear order that was calculated, neither of its temperatures is given as a value. In one direction its order has next to no stiffness, since its layers or chains are hardly coupled or since couplings cancel, and a lone layer or chain of such spins never quite orders. So the Monte Carlo's figure is only an estimate: the temperature at which the order spreads across the finite sample that was simulated, or across one of its layers. Whether and where the real crystal orders would depend on its anisotropy and on quantum fluctuations, which are left out.", "The remaining notes are on the crystal's structure and ground state.", "The crystal's structure is within 0.1 Å of space group P-31m.", "The crystal's relaxation began in space group P-31m with 8 atoms in the primitive cell, and didn't keep that symmetry."]}, "run_times": {"this_property": ["r²SCAN+U+rVV10 single point, 2 runs (16 atoms, 16 k-points, spin-polarised): 56 to 69 s each on 4 vCPUs (Intel Xeon).", "r²SCAN+U+rVV10 single point, 8 runs (32 atoms, spin-polarised): from 23 s to 86 s (both of those: 8 k-points) on 16 vCPUs (Intel Xeon), summing to 7.0 min.", "UppASD, classical Heisenberg Monte Carlo temperature scan with the model's ground state (2 spins and 4 couplings per cell, supercells of some thousands of spins): 34 s on 16 vCPUs (AMD EPYC).", "Together these used 2.2 vCPU-hours."]}}